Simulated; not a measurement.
{"material": "amorphous Fe₇₁B₂₃Ge₆", "nominal_atomic_percent": {"B": 23.0, "Fe": 71.0, "Ge": 6.0}, "how_its_cells_were_made": "The learned potential PET-OMat-S 1.0 cooled 4 melts of about 100 atoms (starting temperature 2400 K) at 65 to 66 K/ps, with its pressure corrected to DFT's, to 45% of their starting temperature, and then to 300 K in a few ps. VASP, in r²SCAN at one k-point, with collinear spin from a ferromagnetic start, then relaxed each glass's atoms and volume at 0 K. So fast a quench leaves more disorder than a real glass has, and the composition may really crystallise or unmix.", "cell": "Number 4 of 4. One cell's values scatter about the glass's.", "atoms_in_the_cell": {"B": 24, "Fe": 73, "Ge": 6}, "structure": {"method": "A learned potential's quench, relaxed in r²SCAN by VASP.", "cubic_cell_side_angstrom": 10.295, "positions_angstrom": {"B": [[9.42, 5.13, 2.73], [8.65, 7.79, 1.6], [4.39, 8.4, 9.2], [4.12, 3.23, 2.08], [6.73, 0.31, 1.2], [2.81, 5.13, 7.13], [2.01, 6.3, 3.81], [5.26, 5.4, 9.17], [4.02, 8.27, 1.85], [7.15, 1.15, 4.87], [3.15, 1.6, 5.08], [8.16, 6.35, 2.35], [4.52, 9.41, 3.11], [1.75, 9.26, 6.13], [4.75, 6.97, 5.6], [5.53, 4.17, 2.78], [0.24, 9.61, 3.27], [8.03, 0.32, 0.07], [0.64, 2.16, 0.24], [6.8, 9.02, 7.72], [8.98, 0.32, 6.46], [3.98, 2.06, 8.43], [1.78, 1.97, 6.23], [1.7, 10.05, 9.23]], "Fe": [[1.53, 8.21, 4.37], [3.85, 7.33, 3.69], [8.44, 8.52, 9.98], [9.91, 9.3, 5.27], [0.52, 0.09, 7.47], [7.73, 1.99, 6.61], [4.09, 2.23, 0.22], [8.08, 0.29, 8.32], [0.47, 8.24, 9.21], [5.86, 2.17, 2.04], [2.76, 8.59, 0.17], [8.0, 5.46, 4.29], [6.47, 0.16, 3.26], [5.66, 0.9, 7.61], [4.66, 10.21, 1.2], [10.07, 7.12, 3.2], [3.45, 1.32, 2.92], [10.08, 2.03, 5.94], [1.83, 1.94, 8.72], [7.57, 4.33, 2.13], [7.87, 8.15, 3.7], [3.59, 5.16, 2.56], [0.41, 8.8, 1.3], [3.85, 0.13, 9.21], [5.58, 3.42, 8.55], [2.42, 9.53, 2.59], [3.1, 0.57, 6.97], [3.24, 4.1, 8.94], [5.43, 4.26, 0.63], [0.61, 7.7, 6.82], [4.57, 6.72, 0.5], [4.35, 3.17, 4.19], [3.18, 5.1, 5.07], [3.54, 3.06, 6.67], [7.17, 5.16, 7.83], [9.9, 3.55, 1.4], [6.13, 9.54, 9.6], [5.95, 6.28, 2.51], [5.64, 5.35, 4.62], [2.14, 0.72, 0.68], [7.29, 6.26, 0.29], [8.69, 9.82, 2.0], [2.19, 3.17, 1.28], [6.75, 7.21, 6.31], [0.5, 1.25, 2.33], [0.69, 5.49, 5.28], [9.42, 2.28, 8.8], [3.52, 9.6, 4.97], [0.56, 4.05, 9.54], [8.96, 0.83, 4.11], [9.92, 6.22, 0.79], [1.21, 3.79, 7.01], [6.12, 7.28, 8.76], [6.47, 8.44, 1.65], [5.18, 1.06, 5.25], [3.52, 6.63, 8.64], [9.48, 3.27, 3.84], [1.77, 3.07, 4.21], [4.85, 5.49, 7.06], [8.77, 8.51, 7.48], [2.11, 7.18, 1.98], [10.1, 0.31, 10.08], [2.54, 8.69, 7.98], [5.71, 8.47, 4.53], [1.38, 0.52, 4.68], [6.96, 2.92, 4.03], [7.22, 9.73, 5.84], [6.39, 1.64, 9.88], [4.84, 8.69, 7.07], [2.81, 7.13, 6.19], [8.22, 1.83, 1.73], [1.11, 4.87, 2.72], [1.21, 5.96, 8.22]], "Ge": [[7.85, 3.75, 10.04], [5.91, 3.49, 6.16], [9.09, 4.2, 6.52], [9.11, 6.31, 8.73], [2.13, 5.58, 0.32], [9.06, 7.04, 5.58]]}}, "density": {"method": "The volume that VASP's r²SCAN gave after the learned potential's quench.", "known_error": "Against 31 measured amorphous metals it was 3% high on average, and its root-mean-square error in a change was 9%.", "g_per_cm3": 7.26}}